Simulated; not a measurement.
{"fragment": "SiH2Cl2", "formula": "SiH2Cl2", "covered_by": "CO*, 9 in the cell, or 7.8 a nm²", "face": "NiSi₂(111)", "about": "Part of a network of reactions for the thermal atomic layer deposition of NiSi2 on itself. The slab was cut from the crystal at rev-vdW-DF2's lattice (a = 5.437 Å), and is 10.9 Å thick, with its lowest 50% of atoms held and Si outermost. In rev-vdW-DF2 it had the lowest surface energy of 18 endings of 9 low-index faces that aren't polar, each in its smallest cell, at chemical potentials midway between those of the film's equilibria with its two neighbouring solids. In rev-vdW-DF2's tests of this slab with Cl, CO and an adatom, a finer k-mesh than the energies' moved an energy of adsorption by up to 0.02 eV (2.5%), a wider cell (where the site was the same) by 0.009 eV (1.1%), and more held layers by 0.01 eV (1.2%), where the percentages are of those energies' mean size.", "method": "Plane-wave PAW DFT in our DFT code. rev-vdW-DF2 made the structures and vibrations, from starts that learned potentials proposed, and r²SCAN+rVV10, optB88-vdW and RPBE are single points on those structures. optB88-vdW is close kin to rev-vdW-DF2, so their agreement shows little. RPBE has no dispersion, so it binds large fragments too weakly, to the slab and to each other. A star marks what is adsorbed. Energies are electronic, with no zero-point energy unless they say so. PET-MAD ran with D3 dispersion. The slab is Ni36Si72, with its lowest 54 atoms held, in a cell of 1.15 nm² by 30 Å, with a dipole correction. Its k-mesh is 2×2 shifted for structures and 3×3 shifted for energies, which are extrapolated from a Gaussian smearing of 0.2 eV. Each energy had a search for lower electronic states. rev-vdW-DF2's also tested for a magnet, and the other methods have spin only where it found one. In a bond or a structure the slab's atoms are marked (s) and the layer's (l), and z is from the slab's highest atom under the layer alone. Atoms count as bonded within 1.22 times the sum of their covalent radii plus 0.1 Å, and hollows of different stacking aren't told apart. Wavenumbers are with the slab held still, so by the reduced mass the stretch of a bond to one of its atoms is too low, by up to about half where that atom is much the lighter. The layer is held still too, so the stretch of a heavy atom's bond to one of its light atoms can be several times too low. The layer's copies are spectators, and whatever the equation names is added to them. Every structure has that same count, which stay whole on the slab but are arranged anew, and its energy is taken against the layer alone, as its own search arranged it, which needn't be the lowest way. What is added can squeeze the spectators into the rest of a small cell, which can cost more than on a wide face at this coverage. Only a metal atom that is added, bare or in a complex, may bond to spectators, and not if one of its ligands is their like. Any other bond to one counts as another species, and so as another step. Whether such a layer would form, or last at a process's temperature, isn't tested here.", "the_layer_alone_in_rev-vdW-DF2": {"copies_by_their_bonds": {"C to 1 Si": 5, "C to 1 Ni and 1 Si": 4}}, "known_errors": ["Against 9 binding energies of H, O and small molecules on Ru, Rh and Ir, derived from measurements, the mean absolute error was 0.33 eV (29% of the mean size) in rev-vdW-DF2, 0.49 (43%) in r²SCAN+rVV10, 0.33 (29%) in optB88-vdW and 0.29 (25%) in RPBE. In rev-vdW-DF2, all of them were too strong. RPBE's error is mostly that of NH₃ and two alkanes, which it binds too weakly or not at all. In rev-vdW-DF2, 7 differences between them of over 0.2 eV (0.61 on average) were 25% off, and 100% had the right sign. So rev-vdW-DF2 missed our pass mark (0.2 eV and 25%, with differences under 50% off and 85% right in sign). Trends between faces are barely tested. No measured case had a halogen, a precursor or a large ligand, or was on Mo or a compound.", "That check is of clean faces. Among spectators only two values were checked, water's binding among O on Ru and CO's barrier to burning among O on Rh (with 0.44 of a layer, against the measured 0.5), and the mean absolute error was 0.18 eV (20% of the mean size) in rev-vdW-DF2, 0.33 (37%) in r²SCAN+rVV10, 0.18 (21%) in optB88-vdW and 0.27 (30%) in RPBE. These are too few for a pass.", "A lower arrangement may exist. A fragment that is no step's reactant has seldom had such a start.", "Of 161 random states and tops on covered faces, a search twice as long from another seed found one lower by over 0.1 eV for 29 (18%), by 1.12 eV at most, and only a higher one for 25. It found one for 1 of the 2 that had none.", "In 14 random cases with no spin in the narrower cells, VASP's r²SCAN+rVV10 gave the saddles' heights over their two ends within 0.008 eV of this program's on average (1.0% of their mean size), and 0.04 eV at worst."], "search": "The learned potential PET-MAD relaxed 112 starts, and then 64 changes to the lowest. The starts brought the free molecule down onto the layer or into a hole in it, or took its poses from the clean face, so a lower form may lie behind a barrier. Some were set aside, as two spectators came within bonding distance (27 starts); a spectator rose out of contact with the slab (1 start). Another learned potential relaxed the lowest again. DFT relaxed 5 of the proposed structures.", "reaction": "SiH2Cl2(g) → SiH2Cl2*", "its_energy_eV": {"covered": {"rev-vdW-DF2": -0.44, "r²SCAN+rVV10": -0.46, "optB88-vdW": -0.58, "RPBE": 0.25, "range": "0.83 eV, 192% of their mean size (0.14 eV without RPBE)", "signs": "differ, but only by RPBE's"}, "clean": {"rev-vdW-DF2": -0.36, "r²SCAN+rVV10": -0.37, "optB88-vdW": -0.45, "RPBE": 0.19}}, "rise_from_the_clean_face_eV": {"rev-vdW-DF2": -0.09, "r²SCAN+rVV10": -0.1, "optB88-vdW": -0.14, "RPBE": 0.06, "range": "0.20 eV, of values near zero (0.05 eV without RPBE)", "signs": "differ, but only by RPBE's"}, "in_rev-vdW-DF2": {"bonded": "no bond to the slab", "bonded_on_the_clean_face": "no bond to the slab", "bonds_to_the_slab_Å": "none, and the nearest contact is 3.30 Å", "own_bonds_Å": {"Cl1–Si2": 2.05, "Si2–H3": 1.48, "Si2–H4": 1.48, "Si2–Cl5": 2.08}, "bader_charge_e": 0.04, "bader_charges_e": {"Cl1": -0.73, "Si2": 2.74, "H3": -0.62, "H4": -0.62, "Cl5": -0.73}, "work_function_eV": {"the_layer_alone": 5.65, "with_it": 5.31}, "wavenumbers_cm-1": "24 30 40 55 60 83 179 489 548 569 681 828 912 2204 2226", "to_the_nearest_spectators_Å": ["Cl5–O(l) 3.25", "Cl5–O(l) 3.40", "Si2–C(l) 3.76"], "structure_Å": "Cl1 0.00 0.00 4.29; Si2 -2.04 0.07 4.11; H3 -2.49 -1.09 3.31; H4 -2.65 0.14 5.46; Cl5 -2.59 1.80 3.11; O(l) 0.32 2.32 1.76; O(l) -4.87 -0.43 1.93; C(l) -1.30 -1.03 0.59"}, "doubts": ["Some of these results are doubtful; see the notes after them."], "notes_on_the_results": {"doubts": ["SiH2Cl2*, with the layer, moves an atom of the slab by about 0.93 Å, so it doesn't simply lie on the face as that was cut.", "In rev-vdW-DF2 2 of 5 starts of SiH2Cl2* didn't stay as they were. The lowest of those bonded to a spectator, or changed or pushed off one, 0.34 eV below the given state, which may be short-lived.", "The layer itself may not last. In rev-vdW-DF2 a structure of it in which two copies came within bonding distance lay 0.56 eV lower, and was set aside."]}, "run_times": ["a search for a fragment's layers with the learned potential PET-MAD (144 atoms): 4,482 s on 16 vCPUs (AMD EPYC).", "anneals by molecular dynamics, and relaxations with a learned potential, and not DFT (126 atoms): 130 s on one shared H100.", "relaxations with a learned potential, and not DFT, 2 runs (126 to 131 atoms): 1 to 2 s each on one shared H100.", "rev-vdW-DF2 relaxation of a slab in our DFT code, 10 runs (126 to 131 atoms): 80 to 1,525 s each on 16 vCPUs (AMD EPYC, Intel Xeon).", "rev-vdW-DF2 single point on a slab in our DFT code, with a search for lower electronic states, 6 runs (126 to 131 atoms): 42 to 514 s each on 16 vCPUs (AMD EPYC, Intel Xeon).", "a search for a fragment's poses with the learned potential PET-MAD (113 atoms): 754 s on 16 vCPUs (AMD EPYC).", "a search for a fragment's poses among spectators with the learned potential PET-MAD (131 atoms): 1,015 s on 16 vCPUs (Intel Xeon).", "r²SCAN+rVV10 single point on a slab in our DFT code, with a search for lower electronic states, 3 runs (126 to 131 atoms): 183 to 214 s each on 16 vCPUs (AMD EPYC).", "optB88-vdW single point on a slab in our DFT code, with a search for lower electronic states, 3 runs (126 to 131 atoms): 63 to 225 s each on 16 vCPUs (AMD EPYC, Intel Xeon).", "RPBE single point on a slab in our DFT code, with a search for lower electronic states, 3 runs (126 to 131 atoms): 61 to 95 s each on 16 vCPUs (AMD EPYC, Intel Xeon).", "rev-vdW-DF2 force constants of an adsorbate by finite differences in our DFT code (131 atoms): 978 s on 16 vCPUs (Intel Xeon)."]}